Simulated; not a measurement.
{"formula": "SrCa2CuF8", "space_group": "P-1", "property": "band gap and magnetic moments under pressure", "method": {"name": "r²SCAN, from cells of slightly less and more volume with the shape and atoms relaxed, at 0 K", "program": "dft", "known_error": "In our tests of r²SCAN on nine mostly stiff crystals without moments, the gap's dE/d ln V was on average 1.0 eV from the measured one and its dE/dP 7 meV per GPa, though a soft crystal's error per GPa can be many times that, and those tests say nothing of a magnet's slopes."}, "notes": ["The remaining notes are on the crystal's structure and ground state.", "r²SCAN can choose the wrong magnetic order, or give one to a crystal that really has none."], "caution": "The crystal's structure or ground state is in some doubt; see the notes after the results.", "values": {"gap_slope_with_pressure_meV_per_GPa": -42.3, "gap_slope_with_log_volume_eV": 2.54, "least_direct_gap_slope_with_log_volume_eV": 2.55, "log_moment_slope_with_log_volume": 0.08, "hydrostatic_bulk_modulus_GPa": 60.0}, "structure": {"cell": {"a": 3.951, "b": 5.484, "c": 7.743, "alpha": 84.61, "beta": 88.91, "gamma": 85.35}, "sites": [["Sr", "1a", 0, 0, 0], ["Ca", "2i", 0.489, 0.4789, 0.2587], ["Cu", "1b", 0, 0, 0.5], ["F", "2i", 0.033, 0.3254, 0.7625], ["F", "2i", 0.0556, 0.1805, 0.2841], ["F", "2i", 0.3959, 0.7649, 0.4794], ["F", "2i", 0.506, 0.7377, 0.9827]], "relaxed_in": "r²SCAN", "starting_structure": "a calculated one from the Alexandria database"}, "ground_state": {"method": "r²SCAN", "program": "dft", "energy_above_hull_meV_per_atom": 57, "band_gap_eV": 2.17, "magnetic_order": "ferromagnetic", "kind_of_order_is_decided_in_this_method": false}, "notes_on_the_results": {"notes": ["With 2% less and more volume (steps of 0.02 in ln V), and the shape and atoms relaxed, in the same magnetic order, the pressure changes by +1.29 and −1.11 GPa, which is a bulk modulus of 60.0 GPa. Each 1% of volume changes a by 0.41%, b by 0.29% and c by 0.29%, and the angles too.", "The r²SCAN gap changes by −50 meV when squeezed and by +52 meV when stretched, so dE/d ln V is 2.54 eV and dE/dP is −42.3 meV per GPa.", "The gap stays direct, so the least direct gap has nearly the same slope.", "The integral of the spin density's size, which is 0.09 μB per atom, changes by −0.16% when squeezed and by +0.17% when stretched, so d ln m/d ln V is 0.08. The net moment doesn't change.", "The remaining notes are on the crystal's structure and ground state.", "The magnetic order is undecided, since the lowest states are too close to rank with confidence.", "Without a U, the gap in r²SCAN of a compound with moments on an open d shell can be several times too narrow."]}, "run_times": {"this_property": ["r²SCAN relaxation in a fixed cell, 11 runs (12 atoms, 240 k-points, spin-polarised): from 21 s to 63 s (both of those: 4 steps) on 16 vCPUs, summing to 5.9 min.", "r²SCAN single point with band energies, 3 runs (12 atoms, 240 k-points, spin-polarised): from 13 s (bands at 110 k-points) to 21 s (bands at 107 k-points) on 16 vCPUs, summing to 50 s.", "Together these used 1.8 vCPU-hours."]}}